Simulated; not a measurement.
{"formula": "Ce15B8N25", "space_group": "R-3c", "property": "a calculation that gave no result", "of": "relaxed structure and ground state", "method": {"name": "HSE06", "program": "The DFT code and perhaps", "in_general": "The crystal is relaxed with density functional theory in a plane-wave PAW code, using HSE06, a hybrid functional with a quarter of exact exchange at short range, with spin. DFT starts from a learned potential's guess (PET-MAD or PET-OMat) where that lies near the starting structure, and from the starting structure too where the guess goes far. A few collinear magnetic orders are tried wherever a moment survives, and the relaxation keeps the starting symmetry unless such an order lowers it. All this is at 0 K, for perfectly ordered crystals, without zero-point energy, spin–orbit coupling, a Hubbard U or long-range dispersion forces. Here r²SCAN relaxes each crystal first and searches its magnetic orders. HSE06 then relaxes it again on a coarser k-mesh, and its energy is corrected to the usual mesh by the change that r²SCAN shows between the two. That leaves an error of about 2 meV per atom in an insulator, and up to 20 in a metal. Where both functionals give a crystal no moments and a gap of over 0.15 eV, and r²SCAN shows that the coarser mesh displaces its structure, that is corrected in the same way."}, "notes": ["Its times may leave out other runs that it had begun."], "structure": {"relaxed_in": null, "starting_structure": "a measured one from the Crystallography Open Database", "before_relaxation": {"space_group": "R-3c", "cell": {"a": 14.5, "c": 21.155}, "sites": [["Ce", "18e", 0.1494, 0, 0.25], ["Ce", "36f", 0.0018, 0.2597, 0.8373], ["Ce", "36f", 0.0161, 0.158, 0.0719], ["B", "12c", 0, 0, 0.165], ["B", "36f", 0.029, 0.469, 0.626], ["N", "6b", 0, 0, 0], ["N", "36f", 0.003, 0.207, 0.957], ["N", "36f", 0.0077, 0.4833, 0.4203], ["N", "36f", 0.0147, 0.1063, 0.8333], ["N", "36f", 0.044, 0.453, 0.821]]}}, "notes_on_the_results": {"notes": ["It was stopped before it finished."]}, "run_times": {"this_calculation": ["The learned potential PET-MAD, first guess at the structure, which DFT may not use (96 atoms): 20 s on 4 vCPUs (AMD EPYC).", "r²SCAN single point, 29 runs (96 atoms): from 2.2 min (4 k-points, spin-polarised) to 69 min (72 k-points, spin-polarised) on 16 vCPUs, summing to 7.4 h.", "r²SCAN single point, 141 runs (96 atoms, spin-polarised): from 3.6 min to 4.1 h (both of those: 32 k-points, light settings) on 32 vCPUs, summing to 226 h.", "r²SCAN relaxation, 2 runs (96 atoms, 50 k-points): 12 min (8 steps) and 2.8 h (spin-polarised, 9 steps) on 16 vCPUs.", "r²SCAN relaxation (96 atoms, 50 k-points, spin-polarised, 12 steps): 8.9 h on 32 vCPUs (AMD EPYC).", "r²SCAN single point, with its SCF unconverged, 137 runs (96 atoms, spin-polarised): from 7.8 min (3×3×3 k-mesh) to 2.4 h (32 k-points, light settings) on 16 vCPUs, summing to 90 h.", "r²SCAN single point, with its SCF unconverged, 6 runs (96 atoms, spin-polarised): from 54 min (80 k-points) to 4.1 h (108 k-points) on 32 vCPUs, summing to 16 h.", "r²SCAN relaxation, with its SCF unconverged, 3 runs (96 atoms, 50 k-points, spin-polarised): 31 min to 1.9 h each on 16 vCPUs (AMD EPYC), summing to 4.0 h.", "r²SCAN relaxation, out of memory (96 atoms, 50 k-points, spin-polarised): 6 s on 32 vCPUs (Intel Xeon).", "r²SCAN single point, out of memory, 3 runs (96 atoms, spin-polarised): from 4 s (80 k-points) to 5 s (108 k-points) on 32 vCPUs, summing to 14 s.", "r²SCAN+U single point, 10 runs (96 atoms): from 5.1 min (32 k-points, light settings) to 66 min (32 k-points, spin-polarised, light settings) on 16 vCPUs, summing to 3.1 h.", "r²SCAN+U single point, 64 runs (96 atoms, spin-polarised): from 8.3 min to 4.2 h (both of those: 32 k-points, light settings) on 32 vCPUs, summing to 115 h.", "r²SCAN+U search for the lowest filling of the orbitals (96 atoms, 4 k-points, spin-polarised, light settings): 24 min on 32 vCPUs (AMD EPYC).", "r²SCAN+U search for the lowest filling of the orbitals (96 atoms, 4 k-points, spin-polarised, light settings): 30 min on 16 vCPUs (Intel Xeon).", "r²SCAN+U single point, with its SCF unconverged, 33 runs (96 atoms, spin-polarised): from 16 min (3×3×3 k-mesh) to 2.1 h (32 k-points, light settings) on 16 vCPUs, summing to 38 h.", "r²SCAN+U single point, with its SCF unconverged, 58 runs (96 atoms, spin-polarised): from 28 min to 93 min (both of those: 32 k-points, light settings) on 32 vCPUs, summing to 52 h.", "r²SCAN+U single point, out of memory, 9 runs (96 atoms, spin-polarised): from 3 s (32 k-points, light settings) to 23 s (108 k-points) on 32 vCPUs, summing to 57 s.", "PBEsol+U single point (96 atoms, 4 k-points, spin-polarised): 15 min on 16 vCPUs (AMD EPYC).", "PBEsol+U single point (96 atoms, 4 k-points, spin-polarised): 58 min on 32 vCPUs (AMD EPYC).", "PBEsol+U single point, with its SCF unconverged, 2 runs (96 atoms, 4 k-points, spin-polarised): 78 to 81 min each on 16 vCPUs.", "HSE06 single point, unfinished (96 atoms, 4 k-points, spin-polarised): 10 h on 32 vCPUs (AMD EPYC).", "HSE06 single point, 2 runs (96 atoms, 4 k-points, spin-polarised): 82 to 88 min each on 32 vCPUs.", "PBEsol+U search for the lowest filling of the orbitals, with its SCF unconverged, 2 runs (96 atoms, 4 k-points, spin-polarised, light settings): 11 min each on 4 vCPUs (Intel Xeon).", "HSE06 single point, with its SCF unconverged, 2 runs (96 atoms, 4 k-points, spin-polarised): 20 to 24 min each on 32 vCPUs (AMD EPYC).", "HSE06 relaxation, 2 runs (96 atoms, 4 k-points, spin-polarised, 13 steps): 8.1 to 10 h each on 32 vCPUs.", "Together these used 16789 vCPU-hours."]}}